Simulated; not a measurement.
{"formula": "SrPt2SnGe", "space_group": "P4/nmm", "property": "relaxed structure and formation energy", "method": {"name": "r²SCAN", "program": "our DFT code", "known_error": "On alloys and other crystals with few anions or none in our tests, it missed measured formation enthalpies by 0.05 eV per atom and volumes by 1.5% on average. Its competing phases and elements may have used any of our builds. Put on one zero, their energies agreed within 0.13 meV per atom in nine of ten, but about one magnetic run in fifty ended in another state."}, "notes": ["A learned potential took the relaxation's first steps, and DFT finished it. No distortion of lower symmetry was looked for, except any that an order of spins or orbitals brings, so the crystal may be unstable against one.", "The values with spin–orbit coupling rest on a further run, with no atom moved. All the others leave it out. In our tests on six compounds, our DFT code and VASP differed by 0.01 eV per atom on average in the coupling's effect on the formation energy.", "The hull is built from a list of measured and predicted phases of these elements, in the same method. Most of those were relaxed by a learned potential and then loosely by DFT, which in a few left the potential's cell as it was.", "In our tests the cohesive energies of 22 transition metals missed by 0.4 eV per atom on average, and a compound carries its elements' errors in proportion.", "The states at the Fermi level are averaged over about 0.1 eV.", "A label such as Pt1 counts that element's sites, in the structure's order.", "The formation energy is relative to fcc Sr (ferromagnetic in r²SCAN, unlike the real metal; the moments lower that metal by about 8 meV per Sr atom), fcc Pt, grey Sn and diamond Ge.", "Our list of phases has no other structure of this formula, so none was compared.", "r²SCAN puts grey tin, the reference for Sn, about 0.1 eV per atom too far below white tin, the metal (against the real difference in Mehl et al., arXiv:2010.07168). So a metal's formation energy can be about 0.1 eV too high for each Sn atom, as our fit to measured intermetallics also finds, with a wide scatter. That changes its energy above the hull only where elemental Sn is a competing phase."], "values": {"formation_energy_eV_per_atom": -0.855, "energy_above_hull_meV_per_atom": 5, "cohesive_energy_eV_per_atom": 4.91, "band_gap_eV": 0.0, "states_at_fermi_level_per_eV_per_atom": 0.41, "unenhanced_sommerfeld_coefficient_mJ_per_K2_per_mol_of_atoms": 0.97, "density_g_per_cm3": 10.46, "volume_Å3_per_atom": 21.24, "magnetic_order": "none", "formation_energy_with_spin_orbit_eV_per_atom": -0.827, "band_gap_with_spin_orbit_eV": 0.0, "states_at_fermi_level_with_spin_orbit_per_eV_per_atom": 0.41, "dimensions_of_bonding": 3, "is_polar": false, "nearest_neighbours_Å": {"Pt–Ge": 2.49, "Pt–Sn": 2.72, "Sr–Pt": 3.34}, "neighbours": {"Sr": "8 Pt (4 at 3.34 and 4 at 3.42 Å), 5 Ge (4 at 3.44 and 1 at 3.65 Å) and 4 Sn at 3.55 Å", "Pt1": "4 Ge at 2.55 Å, 4 Pt at 3.20 Å and 4 Sr at 3.34 Å", "Pt2": "1 Ge at 2.49 Å, 4 Sn at 2.72 Å and 4 Sr at 3.42 Å", "Sn": "4 Pt at 2.72 Å, 4 Sn at 3.20 Å and 4 Sr at 3.55 Å [distorted cuboctahedron]", "Ge": "5 Pt (1 at 2.49 and 4 at 2.55 Å) and 5 Sr (4 at 3.44 and 1 at 3.65 Å)"}, "shortest_distances_of_other_pairs_Å": {"Ge–Ge": 3.99}, "lowest_mixture_of_other_formulas": [{"formula": "SrPt2Ge2", "space_group": "P2_1/c", "share_of_atoms": 0.5, "formation_energy_eV_per_atom": -0.858, "structure_is_by_analogy": true}, {"formula": "SrPt2Sn2", "space_group": "P2_1/m", "share_of_atoms": 0.5, "formation_energy_eV_per_atom": -0.862, "structure_is_from": "OQMD"}], "energy_above_that_mixture_meV_per_atom": 5}, "structure": {"origin_choice": 2, "cell": {"a": 4.52, "c": 10.395}, "sites": [["Sr", "2c", 0.25, 0.25, 0.2368], ["Pt", "2a", 0.75, 0.25, 0], ["Pt", "2c", 0.25, 0.25, 0.646], ["Sn", "2b", 0.75, 0.25, 0.5], ["Ge", "2c", 0.25, 0.25, 0.8853]], "relaxed_in": "r²SCAN", "before_relaxation": {"source": "a guess, made by putting other elements into another crystal's structure, and relaxing or resizing it with learned potentials", "space_group": "P4/nmm", "origin_choice": 2, "cell": {"a": 4.518, "c": 10.426}, "sites": [["Sr", "2c", 0.25, 0.25, 0.2363], ["Pt", "2a", 0.75, 0.25, 0], ["Pt", "2c", 0.25, 0.25, 0.6472], ["Sn", "2b", 0.75, 0.25, 0.5], ["Ge", "2c", 0.25, 0.25, 0.8855]]}}, "notes_on_the_results": {"notes": ["The relaxed crystal is itself among the listed phases, one built by analogy with a form of SrPt₂SnSi.", "No lower state came from starting with parallel spins."]}, "run_times": {"relaxation_and_ground_state": ["The learned potential PET-MAD, first guess at the structure, which DFT may not use (10 atoms): 12 s on 4 vCPUs (AMD EPYC).", "Our DFT code, r²SCAN single point, 5 runs (10 atoms): from 11 s to 16 s (both of those: 144 k-points, spin-polarised, light settings) on 4 vCPUs (AMD EPYC), summing to 65 s.", "Our DFT code, r²SCAN relaxation, 2 runs (10 atoms): 8 s (192 k-points, 4 steps) and 17 s (432 k-points, 6 steps) on 16 vCPUs (AMD EPYC).", "Our DFT code, r²SCAN single point with band energies (10 atoms, 216 k-points, bands at 121 k-points): 11 s on 16 vCPUs (AMD EPYC).", "Our DFT code, r²SCAN single point with density of states (10 atoms, 147 k-points, 1,176-point k-mesh for the density of states): 10 s on 16 vCPUs (AMD EPYC).", "Our DFT code, r²SCAN+SOC single point with density of states (10 atoms, 147 k-points, 1,176-point k-mesh for the density of states): 34 s on 16 vCPUs (AMD EPYC).", "Together these used 26 vCPU-minutes."]}}